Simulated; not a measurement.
{"formula": "RbNa2I3", "space_group": "Immm", "property": "band gap", "method": {"name": "HSE06, without phonons or spin–orbit coupling, but for the values that name the coupling", "program": "dft"}, "notes": ["The change that spin–orbit coupling makes to the gap is from HSE06 made self-consistent with it."], "values": {"band_gap_eV": 4.43, "gap_type": "direct", "valence_top_at": "Γ", "conduction_bottom_at": "Γ", "least_direct_gap_eV": 4.43, "band_gap_with_spin_orbit_eV": 4.24, "least_direct_gap_with_spin_orbit_eV": 4.24}, "structure": {"cell": {"a": 4.638, "b": 6.285, "c": 16.276}, "sites": [["Rb", "2a", 0, 0, 0], ["Na", "4i", 0, 0, 0.3116], ["I", "2c", 0.5, 0.5, 0], ["I", "4j", 0.5, 0, 0.1844]], "relaxed_in": "r²SCAN+rVV10", "starting_structure": "a calculated one, made by putting other elements into a structure from the Materials Project or the Crystallography Open Database and relaxing it with the learned potential PET-OMat"}, "ground_state": {"method": "r²SCAN+rVV10", "program": "dft", "energy_above_hull_meV_per_atom": 43, "band_gap_eV": 3.97, "band_gap_with_spin_orbit_eV": 3.81, "magnetic_order": "none"}, "notes_on_the_results": {"on_the_method": {"known_error": "In our tests on ten ionic halides to which it gave 4 to 6 eV, HSE06 was 1.1 to 2.6 eV narrower than the measured band gap."}}, "run_times": {"this_property": ["HSE06 single point with band energies (6 atoms, 32 k-points, bands at 4 k-points): 12 s on 16 vCPUs (Intel Xeon).", "HSE06 single point (6 atoms, 15 k-points): 13 s on 16 vCPUs (Intel Xeon).", "HSE06+SOC single point (6 atoms, 15 k-points): 32 s on 16 vCPUs (Intel Xeon).", "Together these used 15 vCPU-minutes."]}}